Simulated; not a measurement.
{"formula": "La2RuRh3Sb4", "space_group": "P-4m2", "property": "orbital make-up of the electronic states", "method": {"name": "r²SCAN, with Löwdin's projections of the states", "program": "our DFT code", "known_error": "In our tests on 61 crystals, our DFT code and VASP agreed within 0.05 eV on a centre and 1 point on a share nine times in ten, but another choice of orbitals often changes a share by 10 to 60% of itself, and typically moves a centre by 0.1 eV, or by 0.3 for an early metal's d and 0.7 for a metal's p."}, "notes": ["Our DFT code projects the states on free atoms' orbitals, made orthogonal by Löwdin's method, and our own script averages over energy, so counts and shares are approximate.", "A shell's centre is the mean energy of the middle 80% of its filled states, over all its element's atoms, and its marks are the means around their 10% and 90% points. Its count includes its share of the bonds, so a formally empty shell has one too.", "Energies are from the Fermi level, and states are counted down to −12 eV, or −17 for La 5d, Sb 5s and Sb 5p. A shell may have gaps between its marks, so its centre is a mean and needn't be a level. Weight in a distant band can pull a mark far out, and the centre too.", "Densities of states are of both spins, and are converged to about 5%, except beside narrow peaks and in dips. Those at the Fermi level are averaged over about 0.1 eV, so beside a steep edge they take in its tail.", "The rest of the states lies in shells that aren't named, such as most elements' outer s, or in no orbital, as between the atoms. Most metals' empty p shells aren't projected on, so their neighbours' counts and shares take in part of that weight.", "The d shell of La is wide enough to take in part of the neighbours' states, so its weight in the filled states and at the Fermi level can be too high.", "The f shell of La is empty in the free atom, so its count is mixed in from other states, and its weight in the filled states and at the Fermi level depends much on the projection.", "These states are calculated without spin–orbit coupling, which would split Sb 5p."], "structure": {"cell": {"a": 4.527, "c": 10.574}, "sites": [["La", "2g", 0, 0.5, 0.2491], ["Ru", "1a", 0, 0, 0], ["Rh", "1b", 0.5, 0.5, 0], ["Rh", "2g", 0, 0.5, 0.623], ["Sb", "1c", 0.5, 0.5, 0.5], ["Sb", "1d", 0, 0, 0.5], ["Sb", "2g", 0, 0.5, 0.8689]], "relaxed_in": "r²SCAN", "starting_structure": "a calculated one from the Alexandria database"}, "values": {"filled_shells": {"La 5d": {"electrons_per_atom": 2.2, "centre_eV": -2.5, "lower_mark_eV": null, "upper_mark_eV": -0.4}, "La 4f": {"electrons_per_atom": 0.2, "centre_eV": -1.8, "lower_mark_eV": -4.9, "upper_mark_eV": -0.3}, "Ru 4d": {"electrons_per_atom": 7.5, "centre_eV": -2.2, "lower_mark_eV": -4.4, "upper_mark_eV": -0.9}, "Rh 4d": {"electrons_per_atom": 8.5, "centre_eV": -2.82, "lower_mark_eV": -4.8, "upper_mark_eV": -1.3}, "Sb 5s": {"electrons_per_atom": 1.5, "centre_eV": -10.26, "lower_mark_eV": -11.6, "upper_mark_eV": -5.8}, "Sb 5p": {"electrons_per_atom": 3.3, "centre_eV": -3.93, "lower_mark_eV": -5.9, "upper_mark_eV": -1.1}}, "states_at_the_fermi_level_per_eV_per_atom": 0.59, "mean_states_per_eV_per_atom_in_ranges_from_the_fermi_level": {"−1.5 to 0 eV": 0.67, "−0.3 to 0 eV": 0.47, "0 to 0.3 eV": 0.6, "0 to 1.5 eV": 0.5}, "shares_at_the_fermi_level_percent": {"La 5d": 26, "Rh 4d": 24, "Sb 5p": 20, "Ru 4d": 17, "Sb 5s": 4, "La 4f": 4, "the rest": 5}, "states_at_the_fermi_level_per_eV_per_atom_of_its_element": {"La 5d": 0.77, "La 4f": 0.11, "Ru 4d": 1.0, "Rh 4d": 0.48, "Sb 5s": 0.058, "Sb 5p": 0.29}}, "ground_state": {"method": "r²SCAN", "program": "our DFT code", "energy_above_hull_meV_per_atom": 18, "magnetic_order": "none"}, "notes_on_the_results": {"notes": ["Part of La 5d lies far down, among the s bands, which pull its lower mark down to −7.7 eV, so that isn't given as a value.", "Within 1.5 eV of the Fermi level the density of states, per eV and atom and averaged over about 0.1 eV, is highest (1.12) at the lower end of that range. Within 1.5 eV of the Fermi level it is lowest (0.37) at +1.35 eV."]}, "run_times": {"this_property": ["Our DFT code, r²SCAN single point with density of states (10 atoms, 256 k-points, 1,575-point k-mesh for the density of states): 45 s on 16 vCPUs (AMD EPYC)."]}}